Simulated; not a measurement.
{"formula": "Y2Ir3PdSi4", "space_group": "P-4m2", "property": "Mössbauer parameters", "of": {"nucleus": "193Ir"}, "method": {"name": "r²SCAN", "program": "dft", "known_error": "These runs use's own PAW data, which differ from the ground state's."}, "notes": ["Spin–orbit coupling is left out, which can move the gradients at and beside Ir. In our tests it moved some heavy elements' by next to nothing, and Bi's in Bi₂Se₃ by over half."], "caution": "Some of these results are doubtful; see the notes after them.", "values": {"sites": {"Ir1": {"isomer_shift_mm_per_s": 0.02, "quadrupole_splitting_mm_per_s": -1.01, "Vzz_1e21_V_per_m2": -6.53, "asymmetry": 0, "Vzz_axis": "along c"}, "Ir2": {"isomer_shift_mm_per_s": 1.38, "quadrupole_splitting_mm_per_s": -0.43, "Vzz_1e21_V_per_m2": -2.76, "asymmetry": 0.09, "Vzz_axis": "at right angles to c"}}, "mean_isomer_shift_mm_per_s": 0.92}, "structure": {"cell": {"a": 4.104, "c": 9.918}, "sites": [["Y", "2g", 0, 0.5, 0.258], ["Ir", "1a", 0, 0, 0], ["Ir", "2g", 0, 0.5, 0.6275], ["Pd", "1b", 0.5, 0.5, 0], ["Si", "1c", 0.5, 0.5, 0.5], ["Si", "1d", 0, 0, 0.5], ["Si", "2g", 0, 0.5, 0.8643]], "relaxed_in": "r²SCAN", "starting_structure": "a calculated one from the Alexandria database"}, "ground_state": {"method": "r²SCAN", "program": "dft", "energy_above_hull_meV_per_atom": 43, "magnetic_order": "none"}, "notes_on_the_results": {"notes": ["The parameters are for atoms at rest. Velocities are for the γ ray of 73 keV. The splitting has the sign of eQVzz, for the ground level's tabulated quadrupole moment Q of +751 mb (Stone, IAEA, INDC(NDS)-0833, 2021). A site's number counts its element's sites in the structure's order.", "At Ir2, a coarser mesh of k-points changes the quadrupole splitting by 0.04 mm/s.", "By Löwdin's projections in the DFT code, Ir1's d orbitals hold 8.12 electrons, and dxy + dx²−y² − (dxz + dyz)/2 − dz² is −0.11, with z along the axis of Vzz; Ir2's d orbitals hold 8.16 electrons, and dxy + dx²−y² − (dxz + dyz)/2 − dz² is +0.02, with z along the axis of Vzz. These counts move charge from anions to cations, so they compare only between sites with like neighbours, and to about 0.03 electron. A positive imbalance makes Vzz more positive, but uneven p orbitals, which aren't counted, often outweigh it.", "The isomer shift is against Ir metal, from the density at the nucleus by a straight line that is fitted to the measured shifts of 7 sites. So few sites make the known error itself unsure, and five of them are complex ions, which we calculated in salts of our own choice."]}, "run_times": {"this_property": ["r²SCAN single point with electric field gradients (10 atoms, 2,352 k-points): 2.5 min on 4 vCPUs (Intel Xeon).", "r²SCAN single point with electric field gradients on a coarser k-mesh as a check (10 atoms, 1,152 k-points): 84 s on 4 vCPUs (Intel Xeon).", "r²SCAN single point (10 atoms, 576 k-points): 39 s on 4 vCPUs (Intel Xeon).", "Together these used 18 vCPU-minutes."]}}